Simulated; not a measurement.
{"material": "amorphous In₂O₃", "defect": "P in place of In", "method": "These results are calculated by density functional theory, in the hybrid HSE06 unless a key names another functional. The film is modelled by 6 periodic cells, with no surface, which were chosen from 8 for a low energy and a wide gap. First the learned potential PET-MAD-S 1.6 quenched them from the melt at about 60 K/ps, with springs to keep hot anions from pairing. r²SCAN then aged each by keeping whichever of over 100 local disturbances lowered it, and r²SCAN+rVV10 relaxed it to zero stress. Plain r²SCAN then relaxed its atoms once more. Each site is a random In atom of a cell. The film only relaxes about the defect, and isn't melted or annealed with it, so an impurity that was there during growth may be bonded otherwise. Our plane-wave PAW DFT code relaxed each charge at fixed volume and spin, first in r²SCAN (500 eV) from distorted starts and from the neighbouring charges' structures, and then in HSE06 (450 eV) from the best of those, at the k-point (¼, ¼, ¼), with Γ too for the band edges. Spin–orbit coupling and zero-point motion are left out. Charged cells have Kumagai and Oba's correction, and vertical levels that of Gake et al., both in our own code, with the film's dielectric constants from perturbation theory in r²SCAN, at Γ in one to three of its cells.", "known_error": "In our tests, mostly on vacancies, H and main-group guests in oxides and nitrides, a site's thermodynamic level in HSE06 moved by 0.05 eV in VASP at the same structures (root mean square), by 0.2 in a cell four times as large, and by 0.2 with 60% more starts, which moved a mean of six sites by 0.1. Most hardly moved, and a few by 1 eV or more. Those starts moved HSE06's vertical levels by 0.4 eV, and formation energies in both HSE06 and r²SCAN by 0.2, apart from two sites in Si₃N₄. Where we compared them, HSE06's gaps of such cells lay from about 1.5 eV under measured ones (SiO₂ and AlN) to about 1 over (Nb₂O₅), so whether a level near an edge is in a real film's gap isn't settled.", "check_against_measurements": "In HSE06, eleven vertical levels in amorphous oxides were 0.9 eV from measured absorption, photoemission and detrapping energies (root mean square), which misses our bar of 0.6, though an absorption also has the attraction that these leave out. The error in a change was 1.2 eV, against 2.1 for predicting none. HSE06's thermodynamic levels in two silicate glasses failed against redox potentials in melts: under 80% of pairs were in order, and changes were worse than predicting none. A melt compensates each charge and these cells don't, and the errors follow the defect's charge, by about 1 eV for each unit.", "definitions": "A level is the Fermi level at which two relaxed charges are equal in energy, whatever barrier lies between them. A vertical level keeps the atoms of its first charge, and has no attraction between electron and hole. Each method's edges are its own highest filled and lowest empty levels of the same cell with nothing added. They can be tail states, and they and the film's own traps can lie on the miscoordinated atoms that a fast quench leaves. U is the level at which a charge gains an electron less that at which it loses one. It is given only at sites where every carrier is on or beside the defect, and the spin on the P changes in both steps with no bond between anions made or broken, so its mean needn't be the difference of the mean levels. A carrier counts as spread if under about half of it lies in a sphere of 15 atoms' volume. So small a cell can't hold a shallow, hydrogen-like state. A state with no unpaired electron is spin-restricted. Each method has its own state of each charge, which is the lowest that it found, except that one with a spread carrier has to be 0.7 eV lower to count, and one with a carrier trapped elsewhere 0.5 eV. Charges that weren't tried can be lower, as the film itself can trap further carriers. A bond is any contact within 0.45 Å of the covalent radii's sum that no third atom bridges at over 80°. Formation energies have the Fermi level at the method's own valence edge, and exchange atoms with black P and tetragonal In. They leave out what the glass itself gained, where undoing the defect shows a gain. If the P held all the change, its formal valence would be the charge plus 3. An atom's spin or share is that in its Voronoi cell.", "charges_tried": ["+2", "+1", "0", "−1"], "site": "5 of 6", "place_angstrom": [1.27, 4.18, 2.99], "bonds_of_the_In_that_was_there_in_r2scan": "O at 2.07, O at 2.09, O at 2.11, O at 2.29, O at 2.30 Å", "the_host_cells_atoms_by_number_of_bonds_in_r2scan": {"In": {"4": 1, "5": 16, "6": 25}, "O": {"3": 18, "4": 45}}, "structure_before_relaxing_made_from_the_r2scan_host": {"lattice_angstrom": [[11.082, 0.088, -0.515], [0.084, 11.219, 0.023], [-0.516, 0.017, 11.372]], "positions_angstrom": {"In1": [3.21, 7.1, 1.6], "In2": [7.76, 7.06, 2.15], "In3": [7.23, 2.77, 7.62], "In4": [1.59, 1.68, 11.07], "In5": [4.67, 5.06, 7.81], "In6": [4.17, 2.0, 8.85], "In7": [0.44, 5.51, 0.31], "In8": [4.69, 6.57, 4.82], "In9": [-0.03, 9.4, 11.03], "In10": [6.62, 4.74, 10.38], "In11": [10.27, 2.87, 4.94], "In12": [2.03, 4.19, 6.14], "In13": [7.79, 0.8, 4.27], "In14": [5.88, 9.59, 2.87], "In15": [7.46, 8.31, 5.59], "In16": [10.37, 0.81, 7.76], "In17": [8.93, 3.39, 1.87], "In18": [9.41, 5.43, 7.63], "In19": [0.04, 0.72, 2.55], "In20": [10.26, 8.63, 7.57], "In21": [7.61, 4.67, 4.9], "In22": [3.17, 10.27, 1.17], "In23": [5.38, -0.2, 6.3], "In24": [1.41, 6.4, 8.99], "In25": [2.42, 9.97, 8.76], "In26": [5.77, 4.24, 2.2], "In27": [5.88, 1.47, 0.74], "In28": [9.35, 2.78, 10.25], "In29": [10.54, 6.9, 4.77], "In30": [8.58, 10.85, 1.21], "In31": [5.67, 8.15, 8.27], "In32": [0.11, 8.11, 2.44], "In33": [7.49, 10.87, 8.99], "In34": [2.67, 9.39, 4.57], "In35": [10.71, 10.42, 4.84], "In36": [3.27, 1.39, 3.31], "In37": [5.89, 9.52, -0.27], "In38": [2.15, 0.8, 6.39], "In39": [2.9, 4.56, 11.06], "In40": [8.24, 7.45, 10.25], "In41": [4.92, 3.01, 5.35], "O42": [6.7, 10.21, 4.72], "O43": [1.82, 8.74, 1.4], "O44": [0.97, 8.45, 9.26], "O45": [10.6, 10.17, 0.95], "O46": [9.93, 4.34, 0.31], "O47": [9.5, 8.92, 5.66], "O48": [8.37, 2.82, 3.85], "O49": [9.68, 10.19, 8.94], "O50": [6.86, 9.66, 7.29], "O51": [3.96, 1.11, 5.29], "O52": [8.23, 4.2, 9.09], "O53": [4.55, 5.49, 1.16], "O54": [7.71, 6.32, 0.2], "O55": [0.66, 10.52, 7.33], "O56": [10.6, 7.63, -0.2], "O57": [1.55, 10.74, 10.7], "O58": [6.84, 0.37, 2.34], "O59": [4.86, 2.38, 2.39], "O60": [2.57, 0.8, 8.45], "O61": [7.72, 5.04, 2.74], "O62": [6.73, 0.17, 10.93], "O63": [2.75, 3.33, 4.2], "O64": [5.63, 3.45, 9.09], "O65": [1.21, 6.13, 2.27], "O66": [6.93, 8.95, 9.85], "O67": [3.42, 7.65, 3.67], "O68": [1.97, 0.9, 1.71], "O69": [6.42, 7.64, 3.71], "O70": [8.74, 7.32, 8.28], "O71": [9.57, 11.17, 3.2], "O72": [7.42, 9.04, 1.39], "O73": [0.33, 4.84, 4.98], "O74": [9.01, 3.77, 6.41], "O75": [10.92, 2.77, 2.84], "O76": [11.05, 2.01, 9.34], "O77": [1.33, 0.1, 4.44], "O78": [5.76, 7.34, 6.39], "O79": [4.69, 11.21, 0.14], "O80": [4.67, 8.66, 1.22], "O81": [0.08, 6.66, 7.31], "O82": [2.88, 4.98, 8.99], "O83": [5.43, 4.7, 4.19], "O84": [6.99, 3.3, 0.66], "O85": [9.53, 1.6, 0.71], "O86": [5.79, 12.0, 8.19], "O87": [5.74, 6.25, 9.14], "O88": [3.49, 2.55, 10.79], "O89": [9.59, 0.9, 5.74], "O90": [1.75, 3.68, 0.8], "O91": [9.65, 7.33, 2.91], "O92": [4.15, 9.03, 9.37], "O93": [0.89, 2.47, 6.62], "O94": [6.27, 4.3, 6.54], "O95": [0.7, 8.58, 4.52], "O96": [3.92, 10.51, 3.19], "O97": [3.43, 9.99, 6.46], "O98": [1.84, 6.4, 11.13], "O99": [6.57, 1.68, 5.75], "O100": [8.49, 1.46, 8.64], "O101": [3.35, 5.79, 6.27], "O102": [3.7, 3.16, 7.07], "O103": [-0.19, 5.17, 9.62], "O104": [8.58, 6.38, 5.56], "P105": [1.27, 4.18, 2.99]}}, "gap_in_hse06_ev": 2.21, "gap_in_r2scan_ev": 1.24, "levels": [{"charges": "+2/+1", "above_valence_edge_in_hse06_ev": null, "below_conduction_edge_in_hse06_ev": null, "notes_on_hse06": ["Here there is no value, as a carrier is spread over the cell at charge +1."]}, {"charges": "+1/0", "above_valence_edge_in_hse06_ev": null, "below_conduction_edge_in_hse06_ev": null, "notes_on_hse06": ["Here there is no value, as a carrier is spread over the cell at charge +1 and 0."]}, {"charges": "0/−1", "above_valence_edge_in_hse06_ev": null, "below_conduction_edge_in_hse06_ev": null, "notes_on_hse06": ["Here there is no value, as a carrier is spread over the cell at charge 0 and −1."]}], "states_in_hse06": [{"charge": "+2", "unpaired_electrons": 0, "lowest_of_the_charges_tried_at_fermi_levels": "throughout the gap", "formation_energy_in_r2scan_ev": -5.38, "correction_included_in_hse06_ev": 0.14, "bonds_of_the_added_P": "O at 1.52, O at 1.52, O at 1.57, O at 1.58 Å", "unpaired_electrons_tried_in_either_method": [0], "starts": {"HSE06": 1, "r²SCAN": 6}, "largest_force_ev_per_angstrom": 0.011, "relaxed_positions_of_atoms_that_moved_over_0.15_angstrom": {"In1": [3.37, 7.08, 1.59], "In4": [1.61, 1.57, 10.95], "In7": [0.45, 5.21, 0.47], "In11": [10.2, 2.73, 5.08], "In12": [1.86, 4.48, 6.78], "In16": [10.29, 0.69, 7.82], "In24": [1.27, 6.4, 9.23], "In32": [0.02, 8.29, 2.46], "O46": [9.76, 4.28, 0.23], "O51": [3.89, 1.28, 5.16], "O63": [2.39, 3.43, 3.84], "O65": [1.09, 5.23, 2.53], "O73": [0.58, 4.85, 4.91], "O75": [11.06, 3.1, 2.86], "O76": [10.98, 1.88, 9.31], "O81": [0.3, 6.14, 7.22], "O82": [2.73, 4.99, 8.93], "O90": [1.69, 3.47, 0.33], "O91": [9.75, 7.22, 2.91], "O97": [3.44, 10.11, 6.37], "O98": [1.75, 6.28, 11.35], "O103": [-0.32, 5.22, 9.75], "P105": [1.07, 4.14, 3.6]}}, {"charge": "+1", "unpaired_electrons": 1, "carriers": "some spread over the cell", "bonds_of_the_added_P": "O at 1.52, O at 1.52, O at 1.57, O at 1.58 Å", "atoms_with_most_spin": [{"atom": "In34", "spin": 0.02, "from_the_added_atom_angstrom": 5.6, "bonds": "O at 2.12, O at 2.13, O at 2.13, O at 2.13, O at 2.45 Å"}], "unpaired_electrons_tried_in_either_method": [1], "starts": {"HSE06": 2, "r²SCAN": 11}, "largest_force_ev_per_angstrom": 0.007, "relaxed_positions_of_atoms_that_moved_over_0.15_angstrom": {"In1": [3.36, 7.08, 1.59], "In4": [1.62, 1.57, 10.93], "In7": [0.45, 5.22, 0.46], "In11": [10.2, 2.73, 5.08], "In12": [1.86, 4.48, 6.78], "In24": [1.28, 6.41, 9.22], "In32": [0.01, 8.29, 2.46], "O46": [9.76, 4.29, 0.23], "O51": [3.88, 1.27, 5.18], "O63": [2.39, 3.43, 3.84], "O65": [1.1, 5.24, 2.53], "O73": [0.58, 4.85, 4.91], "O75": [11.06, 3.11, 2.84], "O76": [10.99, 1.88, 9.3], "O81": [0.3, 6.13, 7.21], "O82": [2.74, 4.99, 8.93], "O90": [1.69, 3.47, 0.32], "O91": [9.75, 7.21, 2.9], "O98": [1.76, 6.28, 11.34], "O103": [-0.31, 5.22, 9.75], "P105": [1.07, 4.15, 3.59]}}, {"charge": "0", "unpaired_electrons": 0, "carriers": "some spread over the cell", "bonds_of_the_added_P": "O at 1.52, O at 1.52, O at 1.57, O at 1.58 Å", "other_minima": [{"uncorrected_energy_over_this_in_hse06_ev": 0.88, "unpaired_electrons": 2}], "unpaired_electrons_tried_in_either_method": [0, 2], "starts": {"HSE06": 2, "r²SCAN": 21}, "largest_force_ev_per_angstrom": 0.007, "relaxed_positions_of_atoms_that_moved_over_0.15_angstrom": {"In1": [3.36, 7.08, 1.59], "In4": [1.63, 1.58, 10.92], "In7": [0.46, 5.23, 0.46], "In11": [10.21, 2.73, 5.07], "In12": [1.86, 4.48, 6.78], "In24": [1.29, 6.42, 9.21], "In32": [0.01, 8.3, 2.46], "O46": [9.76, 4.3, 0.23], "O51": [3.87, 1.27, 5.19], "O63": [2.4, 3.44, 3.84], "O65": [1.12, 5.25, 2.52], "O73": [0.6, 4.87, 4.9], "O75": [11.06, 3.13, 2.84], "O81": [0.3, 6.12, 7.21], "O90": [1.7, 3.48, 0.3], "O91": [9.75, 7.21, 2.9], "O98": [1.77, 6.29, 11.32], "O103": [-0.3, 5.23, 9.74], "P105": [1.08, 4.16, 3.59]}}, {"charge": "−1", "unpaired_electrons": 1, "carriers": "some spread over the cell", "bonds_of_the_added_P": "O at 1.52, O at 1.53, O at 1.57, O at 1.58 Å", "atoms_with_most_spin": [{"atom": "In12", "spin": 0.34, "from_the_added_atom_angstrom": 3.4, "bonds": "O at 2.13, O at 2.15, O at 2.19, O at 2.46 Å"}], "unpaired_electrons_tried_in_either_method": [1], "starts": {"HSE06": 1, "r²SCAN": 18}, "largest_force_ev_per_angstrom": 0.024, "relaxed_positions_of_atoms_that_moved_over_0.15_angstrom": {"In4": [1.64, 1.6, 10.9], "In7": [0.45, 5.28, 0.41], "In11": [10.22, 2.73, 5.06], "In12": [1.91, 4.34, 6.87], "In16": [10.31, 0.64, 7.78], "In32": [-0.02, 8.32, 2.43], "In41": [4.9, 3.08, 5.48], "O46": [9.75, 4.33, 0.19], "O51": [3.87, 1.31, 5.18], "O63": [2.36, 3.51, 3.85], "O65": [1.06, 5.3, 2.53], "O73": [0.53, 4.92, 4.93], "O75": [11.03, 3.18, 2.85], "O76": [11.03, 1.87, 9.25], "O82": [3.01, 5.11, 9.12], "O87": [5.92, 6.25, 9.14], "O90": [1.67, 3.5, 0.28], "O97": [3.47, 10.09, 6.36], "O98": [1.75, 6.31, 11.34], "O101": [3.5, 5.64, 6.3], "P105": [1.03, 4.23, 3.61]}}]}